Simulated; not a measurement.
{"step": "CH3C(CH2)CH3* → CH3C(CH)CH3* + H*", "face": "hexagonal MoSi₂(10-11)", "about": "Part of a network of reactions for the thermal atomic layer deposition of MoSi2 on itself. The slab was cut from the crystal at rev-vdW-DF2's lattice (a = 4.612, c = 6.600 Å), and is 6.8 Å thick, with its lowest 45% of atoms held and Si outermost. In rev-vdW-DF2 it had the lowest surface energy, by only 0.7%, of 24 endings of 6 low-index faces that aren't polar, each in its smallest cell, at chemical potentials midway between those of the film's equilibria with its two neighbouring solids. In rev-vdW-DF2's tests of this slab with Cl, CO and an adatom, a finer k-mesh than the energies' moved an energy of adsorption by up to 0.02 eV (1.5%), a wider cell (where the site was the same) by 0.02 eV (1.3%), and more held layers by 0.03 eV (2.0%), where the percentages are of those energies' mean size. The solid MoSi2 of a cycle's reactions is the usual form, against which this one's static energy is +0.028 eV an atom in rev-vdW-DF2. The film is taken to be this form of the crystal, though it may grow in another, or be amorphous.", "method": "Plane-wave PAW DFT in our DFT code. rev-vdW-DF2 made the structures and vibrations, from starts that learned potentials proposed, and r²SCAN+rVV10, optB88-vdW and RPBE are single points on those structures. optB88-vdW is close kin to rev-vdW-DF2, so their agreement shows little, and RPBE has no dispersion, so it binds large fragments too weakly. A star marks what is adsorbed. Each fragment is alone in its cell on a clean face, where a film that grows is crowded and rough. Energies are electronic, with no zero-point energy unless they say so. The slab is Mo18Si42, with its lowest 27 atoms held, in a cell of 1.07 nm² by 22.5 Å, with a dipole correction. Its k-mesh is 2×2 shifted for structures and 3×3 for energies, which are extrapolated from a Gaussian smearing of 0.2 eV. Each energy had a search for lower electronic states. rev-vdW-DF2's also tested for a magnet, and the other methods have spin only where it found one. Wavenumbers are with the slab held still, so by the reduced mass the stretch of a bond to one of its atoms is too low, by up to about half where that atom is much the lighter. Reactants and products are each at their lowest found, and apart, from runs that aren't among those timed here. Free molecules and solids were relaxed in rev-vdW-DF2 too, in cells and meshes of their own, and each method has one cutoff for them and the slab. Atoms count as bonded within 1.22 times the sum of their covalent radii plus 0.1 Å, and hollows of different stacking aren't told apart.", "search": "The learned potential PET-MAD began 18 scans and 40 guesses with the bonds half made, and refined the lowest, which it also tried at 24 other places. Another learned potential climbed from 32 copies of the lowest tops. DFT tried 1 of the lowest paths, and a lower one may exist. Moves between sites and conformers are taken to be faster than the step. One calculator jumped between all these structures, which is the likely cause of any warning on its trajectory's energy.", "known_errors": ["Against 15 barriers of small molecules on Ru, Rh, Ir and NiAl, derived from measurements (three are those of functionals that match molecular beams, one of them RPBE), the mean absolute error was 0.41 eV (46% of the mean size) in rev-vdW-DF2, 0.50 (55%) in r²SCAN+rVV10, 0.35 (39%) in optB88-vdW and 0.16 (18%) in RPBE. On average rev-vdW-DF2 put the 7 from the gas 0.56 eV (77%) too low, the 5 splittings on the surface 0.29 eV (31%) too low and the 3 recombinations 0.28 eV (22%) too high. In rev-vdW-DF2, 29 differences between them of over 0.2 eV (0.87 on average) were 58% off, and 86% had the right sign. So rev-vdW-DF2 missed our pass mark (0.2 eV and 25%, with differences under 50% off and 85% right in sign). RPBE met it. Trends between faces are barely tested. No measured case had a halogen, a precursor or a large ligand, or was on Mo or a silicide.", "A random 162 steps were searched again on PET-MAD alone, about three times as hard and from another seed. In rev-vdW-DF2 its top was over 0.1 eV lower (about 14% of a typical barrier) in 24, and that much higher in 11. Only 10 of the lower ones were converged saddles that lead to the products, and those were at most 0.5 eV lower.", "As a test of the program alone, VASP made r²SCAN+rVV10 single points on the same structures for 1099 steps of smaller fragments without spin. Its barriers differed from our DFT code's by a mean 0.004 eV (0.6% of their mean size), and by at most 0.03."], "outcome": "The top is a saddle that was converged on DFT's forces, with a negative curvature along its mode. DFT relaxations from its two sides gave the structures before and after it. Those could stop at 0.05 eV/Å, so either may be a shelf and no true minimum.", "top_above_the_reactants_eV": {"rev-vdW-DF2": 0.69, "r²SCAN+rVV10": 0.78, "optB88-vdW": 0.76, "RPBE": 0.98, "range": "0.29 eV, 36% of their mean size (0.09 eV without RPBE)"}, "top_above_the_free_molecule_eV": {"rev-vdW-DF2": -0.63, "r²SCAN+rVV10": -0.75, "optB88-vdW": -0.55, "RPBE": 0.58, "range": "1.33 eV, 212% of their mean size (0.20 eV without RPBE)", "signs": "differ, but only by RPBE's"}, "reaction_energy_eV": {"rev-vdW-DF2": 0.21, "r²SCAN+rVV10": 0.18, "optB88-vdW": 0.2, "RPBE": 0.43, "range": "0.25 eV, 98% of their mean size (0.03 eV without RPBE)", "signs": "agree"}, "rates": {"about": "By transition-state theory, at kT/h over the highest in free energy of the top and the two sides, with no tunnelling, diffusion or count of equivalent paths. Where two fragments meet, a constant is per site, and is to be multiplied by both coverages. The adsorbate's atoms vibrate harmonically on a rigid slab, with imaginary modes and those under 50 cm⁻¹ raised to that, which understates the entropy of what is loosely bound.", "°C": [200, 300, 400], "forward": {"rev-vdW-DF2_zero_point_change_to_the_top_eV": -0.16, "rev-vdW-DF2_prefactor_over_the_top_at_300_°C_per_s": "3.1e+12", "log10_rate_constant_per_s": {"rev-vdW-DF2": [6.8, 7.8, 8.6], "r²SCAN+rVV10": [5.9, 7.1, 7.9], "optB88-vdW": [6.1, 7.2, 8.1], "RPBE": [3.7, 5.3, 6.4], "range": [3.1, 2.5, 2.2], "range_without_RPBE": [0.9, 0.7, 0.7]}}, "backward": {"rev-vdW-DF2_zero_point_change_to_the_top_eV": -0.03, "rev-vdW-DF2_prefactor_over_the_top_at_300_°C_per_s": "1.4e+12", "log10_rate_constant_per_s": {"rev-vdW-DF2": [7.4, 8.2, 8.8], "r²SCAN+rVV10": [6.1, 7.2, 7.9], "optB88-vdW": [6.5, 7.5, 8.2], "RPBE": [6.7, 7.6, 8.3], "range": [1.3, 1.0, 0.9], "range_without_RPBE": [1.3, 1.0, 0.9]}}, "from_the_gas": {"about": "Of an ideal gas that is trapped at every collision, and then either leaves or takes this step, on 15 sites a nm².", "collisions_per_site_and_s_at_10_Pa": [11000.0, 9800.0, 9000.0], "log10_chance_per_collision": {"rev-vdW-DF2": [0.0, 0.0, -0.3], "r²SCAN+rVV10": [0.0, 0.0, 0.0], "optB88-vdW": [0.0, -0.2, -0.6], "RPBE": [-10.7, -9.7, -9.0], "range": [10.7, 9.7, 9.0], "range_without_RPBE": [0.0, 0.2, 0.6]}}}, "in_rev-vdW-DF2": {"apart": {"CH3C(CH2)CH3*": "C to 1 Si (×2)", "CH3C(CH)CH3*": "C to 1 Mo and 1 Si", "H*": "H to 1 Mo and 1 Si"}, "along_the_path": {"before": {"eV_against_the_top_on_the_structures_mesh": -0.34, "parting_C1–H3_Å": 1.16, "bonded": "C to 1 Mo and 1 Si; H to 1 Mo; C to 1 Si"}, "top": {"eV_against_the_top_on_the_structures_mesh": 0.0, "parting_C1–H3_Å": 1.6, "bonded": "C to 1 Mo and 1 Si; H to 1 Mo; C to 1 Si"}, "after": {"eV_against_the_top_on_the_structures_mesh": -0.47, "parting_C1–H3_Å": 2.46, "bonded": "C to 1 Mo and 1 Si; H to 1 Mo and 1 Si; C to 1 Si"}}, "at_the_top": {"bonds_to_the_slab_Å": {"C1–Si(s)": [1.91], "C1–Mo(s)": [2.36], "H3–Mo(s)": [1.83], "C4–Si(s)": [1.95]}, "own_bonds_Å": {"C1–C4": 1.54, "C4–C5": 1.53, "C4–C9": 1.53}, "bader_charge_e": -1.47, "bader_charges_e": {"C1": -0.86, "C4": -0.52, "C5": 0.01, "C9": 0.01}, "work_function_eV": {"clean": 5.07, "with_it": 4.58}, "d_band_centre_of_the_bonded_atoms_when_clean_eV": -0.1, "largest_move_of_a_slab_atom_Å": 0.23, "wavenumbers_cm-1": "1038i 101 154 204 244 254 281 298 395 433 513 616 654 823 923 929 971 976 1066 1110 1148 1162 1339 1360 1419 1420 1436 1442 1585 2902 2903 2906 2968 2971 2990 3002", "structure_Å": "C1 0.00 0.00 0.92; H2 -0.67 0.22 1.77; H3 -1.16 -1.04 0.55; C4 1.22 -0.84 1.34; C5 0.75 -2.04 2.18; H6 1.61 -2.66 2.49; H7 0.04 -2.68 1.63; H8 0.26 -1.67 3.09; C9 2.28 -0.07 2.13; H10 1.85 0.30 3.08; H11 3.13 -0.72 2.37; H12 2.66 0.80 1.57; Mo(s) -0.78 -0.67 -1.21; Si(s) 0.35 1.67 0.06; Si(s) 1.69 -1.41 -0.47"}}, "notes": ["No barrier was sought between the gas and its adsorbed state."], "run_times": ["a search for a fragment's poses with the learned potential PET-MAD (72 atoms): 487 s on 16 vCPUs (AMD EPYC).", "a search for a step's saddles with the learned potential PET-MAD (72 atoms): 614 s on 16 vCPUs (Intel Xeon).", "rev-vdW-DF2 search for a saddle and its ends in our DFT code, with the learned potential PET-MAD choosing the steps (72 atoms): 224 s on 16 vCPUs (Intel Xeon).", "rev-vdW-DF2 relaxation of a slab in our DFT code (60 atoms): 35 s on 16 vCPUs (Intel Xeon).", "rev-vdW-DF2 single point on a slab in our DFT code, with a search for lower electronic states, 3 runs (60 to 72 atoms): 17 to 202 s each on 16 vCPUs (AMD EPYC).", "r²SCAN+rVV10 single point on a slab in our DFT code, with a search for lower electronic states, 2 runs (60 to 72 atoms): 61 to 80 s each on 16 vCPUs (AMD EPYC).", "optB88-vdW single point on a slab in our DFT code, with a search for lower electronic states, 2 runs (60 to 72 atoms): 31 to 101 s each on 16 vCPUs (AMD EPYC, Intel Xeon).", "RPBE single point on a slab in our DFT code, with a search for lower electronic states, 2 runs (60 to 72 atoms): 28 to 34 s each on 16 vCPUs (Intel Xeon).", "searches for saddles and their ends with a learned potential, and not DFT (72 atoms): 27 s on one shared H100.", "rev-vdW-DF2 force constants of an adsorbate by finite differences in our DFT code, 2 runs (72 atoms): 298 to 454 s each on 16 vCPUs (AMD EPYC)."]}